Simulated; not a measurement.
{"formula": "KScGeS4", "space_group": "P2_1/m", "property": "band gap", "method": {"name": "HSE06, without phonons or spin–orbit coupling, but for the values that name the coupling", "program": "dft", "known_error": "In our tests on 150 semiconductors to which it gave 1 to 4 eV, HSE06 missed the measured gap by 0.3 eV on average, and was up to about 1 eV too narrow in ionic ones."}, "notes": ["Coordinates of k are in the reciprocal axes of the conventional cell."], "structure": {"cell": {"a": 6.223, "b": 6.593, "c": 8.496, "beta": 108.26}, "sites": [["K", "2e", 0.2566, 0.25, 0.4463], ["Sc", "2e", 0.2814, 0.25, 0.9499], ["Ge", "2e", 0.7343, 0.25, 0.8359], ["S", "2e", 0.9387, 0.25, 0.6705], ["S", "2e", 0.9689, 0.25, 0.0869], ["S", "4f", 0.4891, 0.5046, 0.7991]], "relaxed_in": "r²SCAN+rVV10", "starting_structure": "a calculated one from the Alexandria database"}, "values": {"band_gap_eV": 2.68, "gap_type": "indirect", "valence_top_at": "Γ", "conduction_bottom_at": "zone-boundary point k = (0.5, 0, −0.5)", "least_direct_gap_eV": 2.71, "least_direct_gap_at": "zone-boundary point k = (0.5, 0, −0.5)", "band_gap_with_spin_orbit_eV": 2.68}, "ground_state": {"method": "r²SCAN+rVV10", "program": "dft", "energy_above_hull_meV_per_atom": 43, "band_gap_eV": 1.94, "magnetic_order": "none"}, "notes_on_the_results": {"notes": ["Spin–orbit coupling doesn't change the gap in r²SCAN on this structure, and so is taken not to change HSE06's."]}, "run_times": {"this_property": ["HSE06 single point with band energies (14 atoms, 30 k-points, bands at 5 k-points): 17 s on 16 vCPUs (Intel Xeon).", "r²SCAN single point, 2 runs (14 atoms): 13 s (30 k-points) and 26 s (120 k-points) on 4 vCPUs (Intel Xeon).", "r²SCAN single point with band energies (14 atoms, 30 k-points, bands at 77 k-points): 12 s on 16 vCPUs (Intel Xeon).", "r²SCAN single point with band energies (14 atoms, 30 k-points, bands at 26 k-points): 18 s on 4 vCPUs (Intel Xeon).", "r²SCAN+SOC single point with band energies (14 atoms, 30 k-points, with a search for the band edges over many further k-points): 25 s on 16 vCPUs (Intel Xeon).", "Together these used 18 vCPU-minutes.", "Of these, the runs added for a study of the band edges with spin–orbit coupling (methods run: r²SCAN, r²SCAN+SOC) used 14 vCPU-minutes.", "A calculation may also rest on runs that weren't added for it."]}}